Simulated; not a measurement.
{"formula": "CaTi2WO8", "space_group": "C2/m", "property": "large polarons", "method": {"name": "r²SCAN, by Fröhlich's model and Feynman's solution of it, from the band masses, the Born charges and the vibrations at Γ", "program": "dft", "known_error": "In our tests on six simple semiconductors and halides, the electrons' coupling lay within 20% of the value that follows from measurements in five (listed by Devreese, arXiv:cond-mat/0004497) and was half of it in CuCl (whose measured phonon we took from memory), and holes, edges of d or f bands and compounds of Pb, Bi or Po weren't tested."}, "notes": ["Spin–orbit coupling is left out. Where an edge is made of the levels of W, other than s levels, it can change that carrier's mass severalfold, and the other values change with the mass.", "Masses are in electron masses, at the polar phonons' energy from each band edge, and α is the Fröhlich coupling. The model leaves out short-range forces, which can trap a carrier whatever its α.", "Here k is in the reciprocal vectors of the cell that is given.", "The remaining notes are on the crystal's structure and ground state.", "The gap in r²SCAN is typically 20 to 30% too narrow, by our tests."], "caution": "Some of these results are doubtful; see the notes after them.", "structure": {"cell": {"a": 7.043, "b": 6.386, "c": 6.456, "beta": 95.4}, "sites": [["Ca", "2a", 0, 0, 0], ["Ti", "4i", 0.4573, 0, 0.7697], ["W", "2c", 0, 0, 0.5], ["O", "4i", 0.2721, 0, 0.5326], ["O", "4i", 0.3259, 0, 0.9931], ["O", "8j", 0, 0.2099, 0.2873]], "relaxed_in": "r²SCAN", "starting_structure": "a calculated one from the Alexandria database"}, "values": {"electron_frohlich_coupling": null, "electron_polaron_binding_meV": null, "electron_polaron_mass_m_e": null, "hole_frohlich_coupling": 3.84, "hole_polaron_binding_meV": 288, "hole_polaron_mass_m_e": 5.2, "mean_longitudinal_polar_phonon_meV": 71}, "ground_state": {"method": "r²SCAN", "program": "dft", "energy_above_hull_meV_per_atom": 121, "magnetic_order": "none"}, "notes_on_the_results": {"notes": ["ε∞ is 5.48 and ε₀ is too large to be sure of, and 1/ε∞ − 1/ε₀, as a mean over directions, is 0.178. The longitudinal polar modes that screen most lie between 31 and 105 meV. One mean stands for them only roughly.", "Electrons, at the zone-boundary point k = (0, 0, 0.5): the conductivity mass is 1.4, and α uses ⟨√m⟩² = 1.4. Summed over the polar modes, α is 3.14, and with a mean phonon of 71 meV the length √(ħ/2mω) is 6.1 Å. The polaron is bound by 232 meV, and its mass is 2.8. None of these numbers for the electrons counts as a value, since in r²SCAN another valley at the zone-boundary point k = (0.5, 0.5, −0.5), or a flat stretch of the band, lies within 0.05 eV of their edge, and the model leaves that out.", "Holes, at Γ: the conductivity mass is 2.1, and α uses ⟨√m⟩² = 2.2. Summed over the polar modes, α is 3.84, and with a mean phonon of 71 meV the length √(ħ/2mω) is 5.0 Å. The polaron is bound by 288 meV, and its mass is 5.2. So heavy a carrier, with so short a length, may really be a small polaron, which this model doesn't describe."]}, "run_times": {"this_property": ["r²SCAN DFPT Γ-point phonons, permittivity and Born charges with their ground state (12 atoms, 108 k-points, further k-points of its own for the field's response): 39 s on 16 vCPUs (Intel Xeon).", "r²SCAN DFPT Γ-point phonons with their ground state (12 atoms, 405 k-points): 60 s on 16 vCPUs (Intel Xeon).", "r²SCAN single point with band energies, 5 runs (12 atoms, 64 k-points): from 10 s (bands at 37 k-points) to 19 s (bands at 98 k-points) on 4 vCPUs (Intel Xeon), summing to 66 s.", "Together these used 31 vCPU-minutes."]}}